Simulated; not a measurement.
{"material": "amorphous SiO₂/largely crystalline HfO₂ with an oxide layer of 75% Ac and 25% Pm", "family": "dipole layers between amorphous silica and largely crystalline hafnia", "design": {"dopant": "Ac", "codopant": "Pm", "share": 25}, "added_cations_1e14_per_cm2": {"Ac": 5.44, "Pm": 1.81}, "method": "Learned potentials made this structure. NEP89 quenched the two films, and PET-MAD relaxed them, and then, with every mass set to 25 u, melted the middle of the stack at 5000 K, held it at 3200 K for 4.5 ps, cooled it to 1400 K in 9 ps and then to 100 K, and relaxed it. r²SCAN in our DFT code at 500 eV (PAW, Γ point, dipole correction) then relaxed it for up to 12 steps, towards 0.12 eV/Å. Atoms tagged 0 stayed where the potentials put them, and those tagged 2 moved as one body. The undoped stacks' and crystalline oxides' values were calculated beforehand in our DFT code, with the same PAW files. A threshold shift is the vacuum step of a blank, which is the same stack with a layer of HfO₂, less this stack's. The learned potential is poor for open 4f shells, so it melted La in place of Pm, and only the DFT relaxation tells the two apart. There Pm is trivalent, with its 4f electrons held in the core, so their levels are left out of the gap.", "check_against_measurements": "This method missed its check: for six elements, differences between mean shifts were 0.32 V off, where 0.25 was allowed and predicting no change gives 0.44. That supports a large change's direction, and not its size. The other quantities are unchecked. No measured shift was compared for Ac. No measured shift was compared for Pm.", "limits": "There is no silicon channel, gate metal or fixed charge, and the layer was put at the interface by hand. The potentials have no explicit long-range electrostatics. PET-MAD's energies favour large dipoles more than r²SCAN's do, so it probably exaggerates differences between layers. The slab's free faces can set its gap. The melt's height is fixed by an assumed volume for each oxide, which the added thickness mostly repeats.", "note": "This is one small glass. Its step scatters from glass to glass by 0.6 to 1.2 V, depending on the layer, so only the mean of many is a prediction. A state's shares are as our DFT code divides it among the atoms, and another division would give other shares.", "caution": "Some of these results are doubtful; see the notes after them.", "zero_of_the_shifts": "The blank only adds HfO₂ to HfO₂, which should shift nothing, yet its vacuum step lies 0.26 ± 0.05 V from that of the stack with no layer, for an unknown cause. So the zero of these shifts is unsure by about that much, and those from the blank were mostly more negative than the measured ones.", "threshold_shift_of_all_cells_V": {"mean": -0.536, "standard_error": 0.059, "cells": 127, "mean_from_the_stack_with_no_layer": -0.267}, "r2SCAN": {"vacuum_step_hafnia_less_silica_eV": -0.86, "slab_gap_eV": 3.878, "highest_filled_state_shares": {"O": 0.94, "Si": 0.0, "Hf": 0.05, "Ac": 0.01, "Pm": 0.0}, "lowest_empty_state_shares": {"O": 0.39, "Si": 0.0, "Hf": 0.61, "Ac": 0.0, "Pm": 0.0}, "threshold_shift_V": -0.106, "largest_force_left_eV_per_angstrom": 0.597, "dopants": {"Ac": {"effective_coordination_number": 6.3, "oxygen_bond_angstrom": 2.59, "share_of_its_oxygens_on_Si": 0.53, "share_of_its_oxygens_on_Hf": 0.68}, "Pm": {"effective_coordination_number": 5.46, "oxygen_bond_angstrom": 2.35, "share_of_its_oxygens_on_Si": 0.18, "share_of_its_oxygens_on_Hf": 0.82}}, "Si_O_Si_bridges": 40, "oxygens_on_one_Si": 16, "O_O_bonds": 0}, "HSE06_on_that_structure": {"vacuum_step_hafnia_less_silica_eV": -0.989, "slab_gap_eV": 4.846}, "structure_from_the_learned_potentials": {"cell_angstrom": [10.5, 10.5, 30.0], "elements": "O Si Si Si O O O Si O O O O O O O Si O O Si Si O O Si O O Si O O Si O Si O Si O Si O O O Si O O O O O Si Si O O O Si O O O O Si O O Si O O O O O Si O Si O Si Si Si O O O O Hf O O O Hf Hf O Hf O Hf Hf O O Hf O O O O Hf O O O O Hf Hf O O O Hf O O Hf O O O O Hf O Hf Hf O O Hf Hf Hf O O O O O O O O O Hf O O Hf Hf Hf Hf O O O O Hf O O O O O O Ac O Ac Pm O O O O Ac O Pm O Ac Ac Ac O O O", "tags": "00010101100101010011101101110001011110000001000010010101011110101100010112121211111222221212111212222222112122211212121121221211112122121122211111111111111111111111", "positions_angstrom": [[7.743, 0.365, 5.715], [9.655, 6.299, 8.333], [7.18, 1.645, 6.59], [8.248, 6.226, 11.118], [1.966, 5.513, 5.917], [2.93, 3.927, 9.927], [10.245, 7.582, 7.548], [1.609, 8.741, 10.23], [0.211, 9.618, 10.212], [6.762, 8.245, 5.52], [7.498, 1.3, 8.168], [1.517, 2.867, 14.375], [8.402, 5.485, 7.683], [2.556, 9.497, 11.394], [0.429, 5.288, 8.255], [8.253, 0.663, 11.395], [3.124, 0.401, 6.941], [3.268, 7.054, 7.679], [2.794, 3.874, 14.158], [1.724, 10.495, 12.459], [6.819, 6.757, 10.647], [9.973, 4.476, 5.963], [8.236, 3.589, 12.702], [8.762, 7.003, 12.439], [5.882, 6.712, 7.508], [10.418, 3.102, 14.456], [8.015, 4.651, 11.513], [4.919, 5.044, 11.545], [1.796, 0.036, 7.811], [5.55, 1.588, 6.39], [4.544, 6.226, 8.266], [1.387, 7.301, 10.828], [3.195, 3.532, 8.357], [9.264, 6.509, 9.885], [9.017, 7.114, 16.734], [9.367, 1.235, 10.37], [10.277, 4.151, 15.674], [1.057, 1.199, 8.705], [6.973, 10.341, 8.717], [4.412, 6.795, 5.381], [4.245, 4.676, 7.883], [9.366, 8.758, 5.529], [4.045, 2.17, 8.466], [7.443, 3.443, 14.1], [7.913, 9.271, 6.109], [8.308, 4.665, 6.286], [7.144, 5.593, 5.482], [2.264, 9.379, 8.856], [1.253, 1.197, 11.43], [2.872, 6.86, 6.101], [5.365, 10.351, 8.359], [4.48, 6.79, 9.782], [7.734, 9.245, 7.758], [5.16, 7.702, 12.356], [6.051, 6.814, 5.896], [2.958, 0.464, 13.376], [7.751, 3.126, 6.26], [5.287, 6.591, 11.183], [8.301, 10.179, 12.643], [2.778, 4.071, 12.536], [4.542, 2.405, 11.404], [1.903, 3.441, 7.345], [2.548, 5.425, 14.68], [0.908, 4.65, 6.822], [7.77, 2.062, 12.128], [3.824, 3.831, 11.314], [0.64, 10.018, 6.84], [0.274, 8.526, 6.349], [4.538, 0.976, 7.508], [0.375, 0.745, 10.13], [1.712, 7.989, 5.711], [7.139, 10.404, 10.343], [1.835, 8.138, 14.726], [2.208, 5.79, 22.798], [10.135, 2.368, 20.489], [10.181, 2.295, 22.591], [10.212, 7.842, 17.586], [2.208, 9.291, 22.801], [5.151, 2.323, 20.376], [4.87, 5.655, 20.478], [3.819, 3.894, 20.555], [10.223, 9.52, 20.433], [1.249, 9.418, 19.026], [3.674, 9.29, 24.198], [6.338, 0.547, 23.096], [7.454, 2.298, 22.799], [4.926, 5.796, 22.614], [6.338, 7.544, 23.097], [6.272, 4.191, 20.965], [4.969, 0.544, 24.571], [6.23, 1.618, 15.958], [7.784, 4.047, 24.615], [6.515, 9.191, 20.444], [5.904, 0.206, 13.669], [9.034, 3.785, 19.615], [7.451, 9.296, 22.802], [5.199, 6.227, 15.892], [3.674, 2.289, 24.198], [8.931, 2.295, 24.179], [10.223, 7.545, 24.546], [7.783, 0.548, 24.614], [10.179, 5.794, 22.591], [3.673, 5.79, 24.196], [4.926, 9.295, 22.615], [6.175, 7.31, 21.009], [1.993, 0.799, 18.759], [2.526, 7.539, 24.615], [6.296, 0.616, 20.95], [2.526, 4.04, 24.614], [4.969, 7.541, 24.572], [1.094, 0.54, 23.079], [8.81, 2.35, 17.161], [5.641, 7.614, 17.359], [1.094, 4.04, 23.076], [8.176, 10.218, 15.499], [2.526, 0.539, 24.619], [7.504, 1.298, 14.415], [8.931, 5.794, 24.179], [2.242, 4.245, 19.33], [2.136, 0.471, 16.828], [10.224, 4.042, 24.547], [0.967, 3.873, 20.985], [10.222, 0.544, 24.547], [4.969, 4.043, 24.573], [2.938, 6.204, 19.803], [4.927, 2.297, 22.616], [0.947, 0.663, 20.919], [9.682, 1.663, 14.535], [1.469, 7.304, 18.754], [0.442, 7.549, 20.628], [2.209, 2.288, 22.801], [3.344, 7.16, 15.487], [1.093, 7.541, 23.077], [8.93, 9.294, 24.179], [9.805, 3.945, 17.588], [7.453, 5.795, 22.8], [5.652, 6.051, 18.655], [8.381, 8.639, 20.09], [7.784, 7.544, 24.613], [6.338, 4.045, 23.097], [10.179, 9.294, 22.591], [5.767, 9.217, 18.662], [2.977, 7.404, 17.383], [9.198, 0.679, 19.716], [0.711, 5.411, 18.521], [8.704, 5.659, 17.445], [5.424, 3.954, 16.758], [6.1, 2.443, 18.673], [0.162, 9.925, 15.497], [4.098, 0.653, 15.393], [3.662, 1.201, 19.604], [7.533, 7.842, 16.87], [0.857, 2.546, 18.744], [4.042, 3.139, 14.852], [8.808, 6.021, 20.378], [9.836, 3.827, 13.075], [7.494, 0.777, 17.877], [0.533, 9.703, 13.151], [4.759, 0.164, 11.579], [0.608, 6.848, 13.079], [7.163, 8.372, 13.985], [3.34, 3.753, 17.802], [4.79, 8.734, 15.75], [9.38, 7.378, 15.159]]}, "structure_after_r2SCAN": {"cell_angstrom": [10.5, 10.5, 30.0], "elements": "O Si Si Si O O O Si O O O O O O O Si O O Si Si O O Si O O Si O O Si O Si O Si O Si O O O Si O O O O O Si Si O O O Si O O O O Si O O Si O O O O O Si O Si O Si Si Si O O O O Hf O O O Hf Hf O Hf O Hf Hf O O Hf O O O O Hf O O O O Hf Hf O O O Hf O O Hf O O O O Hf O Hf Hf O O Hf Hf Hf O O O O O O O O O Hf O O Hf Hf Hf Hf O O O O Hf O O O O O O Ac O Ac Pm O O O O Ac O Pm O Ac Ac Ac O O O", "tags": "00010101100101010011101101110001011110000001000010010101011110101100010112121211111222221212111212222222112122211212121121221211112122121122211111111111111111111111", "positions_angstrom": [[7.743, 0.365, 5.715], [9.655, 6.299, 8.333], [7.18, 1.645, 6.59], [8.194, 6.295, 11.132], [1.966, 5.513, 5.917], [2.877, 3.921, 9.89], [10.245, 7.582, 7.548], [1.545, 8.667, 10.165], [0.17, 9.584, 10.134], [6.762, 8.245, 5.52], [7.498, 1.3, 8.168], [1.61, 2.872, 14.239], [8.402, 5.485, 7.683], [2.516, 9.342, 11.345], [0.429, 5.288, 8.255], [8.28, 0.693, 11.309], [3.124, 0.401, 6.941], [3.268, 7.054, 7.679], [2.911, 3.848, 14.034], [1.729, 10.367, 12.402], [6.714, 6.973, 11.043], [9.973, 4.476, 5.963], [8.252, 3.603, 12.504], [8.864, 6.931, 12.438], [5.882, 6.712, 7.508], [10.509, 3.107, 14.167], [7.946, 4.694, 11.358], [5.001, 4.868, 11.403], [1.796, 0.036, 7.811], [5.55, 1.588, 6.39], [4.544, 6.226, 8.266], [1.302, 7.191, 10.624], [3.195, 3.532, 8.357], [9.088, 6.607, 9.812], [9.124, 7.233, 16.583], [9.379, 1.254, 10.271], [10.343, 4.3, 15.257], [1.057, 1.199, 8.705], [6.973, 10.341, 8.717], [4.412, 6.795, 5.381], [4.245, 4.676, 7.883], [9.366, 8.758, 5.529], [4.045, 2.17, 8.466], [7.527, 3.469, 13.939], [7.913, 9.271, 6.109], [8.308, 4.665, 6.286], [7.144, 5.593, 5.482], [2.264, 9.379, 8.856], [1.265, 1.1, 11.404], [2.872, 6.86, 6.101], [5.365, 10.351, 8.359], [4.523, 6.758, 9.802], [7.734, 9.245, 7.758], [4.671, 7.332, 12.622], [6.051, 6.814, 5.896], [2.969, 0.351, 13.293], [7.751, 3.126, 6.26], [5.149, 6.482, 11.3], [8.434, 10.29, 12.594], [2.778, 4.106, 12.423], [4.467, 2.305, 11.302], [1.903, 3.441, 7.345], [2.782, 5.401, 14.551], [0.908, 4.65, 6.822], [7.732, 2.11, 11.933], [3.807, 3.747, 11.236], [0.64, 10.018, 6.84], [0.274, 8.526, 6.349], [4.538, 0.976, 7.508], [0.372, 0.707, 10.106], [1.712, 7.989, 5.711], [7.166, 10.363, 10.321], [1.984, 8.089, 14.605], [2.398, 5.794, 22.357], [10.364, 2.393, 20.026], [10.371, 2.299, 22.15], [10.278, 7.963, 17.506], [2.399, 9.294, 22.36], [5.327, 2.35, 19.955], [5.077, 5.636, 20.056], [3.998, 3.906, 20.138], [10.46, 9.478, 19.893], [1.601, 9.394, 18.589], [3.864, 9.293, 23.757], [6.529, 0.55, 22.655], [7.644, 2.301, 22.358], [5.116, 5.799, 22.173], [6.529, 7.548, 22.656], [6.471, 4.184, 20.556], [5.159, 0.547, 24.13], [6.316, 1.562, 15.71], [7.975, 4.05, 24.174], [6.671, 9.219, 20.046], [6.008, 0.172, 13.438], [9.253, 3.814, 19.236], [7.641, 9.3, 22.36], [5.604, 6.374, 15.438], [3.864, 2.293, 23.757], [9.121, 2.298, 23.738], [10.414, 7.548, 24.105], [7.973, 0.551, 24.173], [10.37, 5.797, 22.15], [3.863, 5.793, 23.755], [5.116, 9.299, 22.174], [6.365, 7.319, 20.577], [2.197, 0.826, 18.391], [2.716, 7.543, 24.174], [6.526, 0.652, 20.528], [2.716, 4.043, 24.173], [5.16, 7.545, 24.13], [1.285, 0.543, 22.638], [8.694, 2.642, 16.75], [5.646, 7.646, 17.068], [1.284, 4.043, 22.635], [8.297, 10.284, 15.421], [2.716, 0.543, 24.178], [7.649, 1.263, 14.202], [9.121, 5.797, 23.738], [2.473, 4.25, 18.831], [2.406, 0.511, 16.492], [10.415, 4.045, 24.106], [1.195, 3.841, 20.542], [10.412, 0.548, 24.106], [5.16, 4.047, 24.131], [3.175, 6.246, 19.414], [5.117, 2.3, 22.174], [1.116, 0.635, 20.491], [9.798, 1.675, 14.349], [1.82, 7.304, 18.319], [0.708, 7.562, 20.22], [2.399, 2.292, 22.359], [3.688, 7.221, 14.909], [1.284, 7.544, 22.635], [9.12, 9.298, 23.738], [9.951, 4.0, 17.184], [7.643, 5.799, 22.358], [5.856, 6.032, 18.255], [8.552, 8.744, 19.731], [7.974, 7.548, 24.172], [6.529, 4.049, 22.656], [10.37, 9.298, 22.15], [5.935, 9.322, 18.277], [3.405, 7.371, 16.956], [9.596, 0.687, 18.992], [1.004, 5.48, 18.006], [8.88, 5.735, 17.23], [5.846, 3.99, 16.293], [6.281, 2.463, 18.297], [0.34, 9.903, 15.392], [4.283, 0.671, 15.126], [3.854, 1.175, 19.248], [7.627, 7.89, 16.659], [1.066, 2.609, 18.27], [4.194, 3.057, 14.57], [8.995, 6.083, 19.944], [9.889, 3.736, 12.75], [7.655, 0.845, 17.53], [0.537, 9.562, 13.057], [4.723, 0.082, 11.457], [0.705, 6.717, 13.031], [7.243, 8.307, 13.976], [3.64, 3.799, 17.401], [4.993, 8.856, 15.394], [9.565, 7.474, 15.038]]}, "notes_on_the_results": {"known_limit": "Where our DFT code holds a lanthanide's 4f shell in the core, it uses pslibrary's PAW files with an added f projector. That projector was set by agreement with VASP, so a repeat in VASP isn't wholly independent. "}, "run_times": ["melt and quench of 2 cells with the learned potential PET-MAD, 64 runs (164 atoms): 2,032 to 6,404 s each on 4 vCPUs (AMD EPYC, Intel Xeon).", "r²SCAN relaxation in our DFT code, 127 runs (164 atoms): 385 to 2,608 s each on 16 vCPUs (AMD EPYC, Intel Xeon).", "HSE06 single point in our DFT code, 4 runs (164 atoms): 927 to 1,540 s each on 16 vCPUs (AMD EPYC)."]}